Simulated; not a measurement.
{"formula": "MnTaO4", "space_group": "P2/c", "property": "phonon spectrum", "method": {"name": "harmonic phonons by finite displacements in r²SCAN+U", "program": "Our DFT code for the forces and phonopy 4.13 for the interpolation, with our own scripts for the force constants and sums", "known_error": "In our tests of r²SCAN, 11 of 136 crystals with a measured structure had an imaginary mode, and in 7 crystals whose lowest mode was at 20i to 73i cm⁻¹, VASP's lay within 9 cm⁻¹ of it."}, "notes": ["The force constants are from frozen waves at 8 distinct wavevectors, on a superlattice that is at least 9 Å across.", "The LO–TO splitting is from Born charges and ε∞ found by perturbation theory in our DFT code with PBEsol+U, on the crystal as relaxed in PBEsol+U, with a U of 3.9 eV on Mn, so the longitudinal modes and the highest frequency are less sure than the rest.", "The zone's boundary is listed only where a wave doubles the cell.", "The dispersion's lines are in the reciprocal axes of the conventional cell, and run from Γ up to the wave that doubles the primitive cell. A point with * is interpolated, which is least sure for the lowest branches, and can make a real mode imaginary. At ζ = 0 the longitudinal modes have their shift for that direction. On a superlattice under 10 Å across, a low mode with * can be off by half or more, as one was in our test of HfVGe.", "A negative frequency is an imaginary one.", "Wavevectors q are in the reciprocal axes of the conventional cell.", "The values leave out spin–orbit coupling.", "The remaining notes are on the crystal's structure and ground state.", "In our tests on oxides, the gap in r²SCAN with a U missed measured ones by 0.5 eV on average, and was about as often too wide as too narrow.", "r²SCAN+U can choose the wrong magnetic order, or give one to a crystal that really has none."], "caution": "Some of these results are doubtful; see the notes after them.", "structure": {"cell": {"a": 4.653, "b": 5.695, "c": 4.977, "beta": 92.21}, "sites": [["Mn", "2e", 0, 0.1575, 0.25], ["Ta", "2f", 0.5, 0.6681, 0.25], ["O", "4g", 0.2277, 0.124, 0.5714], ["O", "4g", 0.2779, 0.3866, 0.072]], "relaxed_in": "r²SCAN+U (U = 1.7 eV on Mn)", "starting_structure": "a calculated one from the Alexandria database"}, "values": {"has_imaginary_modes": true, "most_imaginary_frequency_cm-1": -139, "most_imaginary_at": "q = (1/2, 0, 0)", "highest_frequency_cm-1": 807, "optical_frequencies_at_gamma_cm-1": [17, 102, 149, 161, 209, 211, 230, 243, 248, 252, 298, 299, 301, 306, 306, 330, 338, 404, 411, 442, 452, 456, 479, 483, 531, 547, 563, 581, 615, 639, 639, 784, 800], "frequencies_at_zone_boundary_cm-1": {"q = (1/2, 0, 0)": [-139, 92, 100, 131, 140, 155, 173, 192, 220, 220, 226, 248, 253, 269, 291, 301, 326, 327, 332, 336, 368, 417, 428, 451, 472, 492, 499, 540, 557, 579, 590, 641, 670, 774, 786, 787], "q = (0, 1/2, 0)": [-131, 56, 93, 104, 129, 168, 172, 209, 217, 228, 234, 245, 265, 290, 298, 305, 329, 333, 340, 378, 404, 407, 430, 458, 462, 482, 523, 543, 558, 560, 598, 636, 651, 685, 789, 801], "q = (0, 0, 1/2)": [63, 63, 112, 112, 135, 135, 220, 220, 222, 222, 228, 228, 269, 269, 281, 281, 310, 310, 344, 344, 388, 388, 459, 459, 490, 490, 518, 518, 570, 570, 605, 605, 723, 723, 795, 795], "q = (1/2, 1/2, 0)": [81, 87, 108, 120, 128, 144, 194, 223, 229, 236, 251, 263, 266, 276, 293, 301, 301, 328, 360, 367, 413, 418, 443, 445, 445, 471, 471, 533, 546, 583, 610, 629, 667, 773, 776, 794], "q = (1/2, 1/2, 1/2)": [87, 87, 115, 115, 149, 149, 184, 184, 242, 242, 257, 257, 286, 286, 294, 294, 331, 331, 360, 360, 389, 389, 444, 444, 480, 480, 517, 517, 527, 527, 606, 606, 693, 693, 794, 794], "q = (1/2, 0, 1/2)": [89, 89, 112, 112, 174, 174, 189, 189, 193, 193, 247, 247, 261, 261, 285, 285, 309, 309, 363, 363, 402, 402, 437, 437, 496, 496, 506, 506, 537, 537, 601, 601, 693, 693, 798, 798], "q = (0, 1/2, 1/2)": [90, 90, 132, 132, 161, 161, 176, 176, 221, 221, 253, 253, 263, 263, 299, 299, 343, 343, 360, 360, 391, 391, 430, 430, 490, 490, 506, 506, 554, 554, 621, 621, 715, 715, 792, 792]}, "dispersion_cm-1": {"(ζ, 0, 0)": {"ζ = 0": [0, 0, 0, 93, 102, 149, 161, 209, 214, 230, 246, 248, 252, 298, 299, 301, 306, 330, 338, 354, 404, 411, 446, 452, 456, 479, 502, 531, 547, 581, 615, 639, 639, 732, 784, 800], "ζ = 1/4*": [-58, 68, 101, 107, 127, 158, 163, 184, 215, 223, 242, 250, 252, 259, 294, 307, 310, 319, 347, 365, 397, 400, 419, 449, 486, 491, 500, 511, 536, 599, 620, 632, 651, 750, 786, 796], "ζ = 1/2": [-139, 92, 100, 131, 140, 155, 173, 192, 220, 220, 226, 248, 253, 269, 291, 301, 326, 327, 332, 336, 368, 417, 428, 451, 472, 492, 499, 540, 557, 579, 590, 641, 670, 774, 786, 787]}, "(0, ζ, 0)": {"ζ = 0": [0, 0, 0, 17, 102, 149, 161, 209, 211, 231, 243, 248, 252, 298, 301, 306, 306, 328, 338, 396, 404, 411, 442, 456, 479, 483, 528, 531, 563, 564, 581, 639, 639, 675, 791, 800], "ζ = 1/4*": [-80, 39, 75, 83, 106, 161, 178, 216, 222, 223, 236, 242, 251, 271, 299, 301, 324, 328, 347, 393, 397, 413, 449, 458, 465, 475, 524, 538, 561, 562, 591, 638, 646, 679, 790, 801], "ζ = 1/2": [-131, 56, 93, 104, 129, 168, 172, 209, 217, 228, 234, 245, 265, 290, 298, 305, 329, 333, 340, 378, 404, 407, 430, 458, 462, 482, 523, 543, 558, 560, 598, 636, 651, 685, 789, 801]}, "(0, 0, ζ)": {"ζ = 0": [0, 0, 0, 20, 102, 149, 161, 209, 219, 230, 248, 252, 263, 298, 299, 305, 306, 330, 338, 353, 404, 411, 452, 456, 479, 483, 513, 531, 547, 581, 615, 639, 639, 740, 784, 800], "ζ = 1/12*": [-2, 20, 37, 45, 106, 149, 161, 205, 219, 234, 249, 250, 263, 292, 296, 304, 306, 330, 343, 353, 405, 407, 454, 455, 481, 483, 510, 535, 541, 582, 611, 638, 647, 741, 785, 799], "ζ = 1/4*": [23, 53, 88, 114, 128, 147, 154, 199, 219, 237, 244, 255, 261, 264, 285, 298, 309, 324, 350, 360, 384, 403, 454, 465, 483, 497, 509, 512, 548, 582, 601, 630, 680, 741, 790, 796], "ζ = 1/2": [63, 63, 112, 112, 135, 135, 220, 220, 222, 222, 228, 228, 269, 269, 281, 281, 310, 310, 344, 344, 388, 388, 459, 459, 490, 490, 518, 518, 570, 570, 605, 605, 723, 723, 795, 795]}}, "density_of_states": {"bin_width_cm-1": 50, "percent_of_modes": [1, 5, 7, 7, 10, 12, 9, 8, 6, 9, 7, 4, 5, 3, 2, 5, 1], "percent_imaginary": 0.5}, "mean_frequency_cm-1": null, "zero_point_energy_meV_per_atom": null, "vibrational_entropy_J_per_K_mol_atoms": null, "isochoric_heat_capacity_J_per_K_mol_atoms": null}, "ground_state": {"method": "r²SCAN+U", "program": "our DFT code", "energy_above_hull_meV_per_atom": 8, "magnetic_order": "antiferromagnetic"}, "notes_on_the_results": {"notes": ["There are imaginary modes at 2 of the 8 wavevectors that were calculated. The lowest calculated mode is 139i cm⁻¹ at q = (1/2, 0, 0). It has 90% of its kinetic energy on O, and moves the atoms mostly along b. O moves furthest. So the crystal would distort at 0 K, unless zero-point motion prevents it. Heat can make such a structure stable, which harmonic phonons can't show.", "The optical frequencies at Γ are without the shift of the longitudinal modes, which takes none above the highest.", "The sums over the modes don't count as values, since they need every mode to be real. With every imaginary mode, which is 0.5% of all, taken as a real one of the same size, the sums over the zone give a mean frequency of 374 cm⁻¹, a zero-point energy of 69.5 meV per atom, and at 298 K an entropy of 18.3 and a heat capacity of 18.7 J/(K·mol of atoms).", "The forces are those of its calculated antiferromagnetic order at 0 K.", "The remaining notes are on the crystal's structure and ground state.", "The crystal lies 8 meV per atom above another structure of this formula, one from the Materials Project in space group P-1."]}, "run_times": {"this_property": ["Our DFT code, r²SCAN+U single point, 85 runs (spin-polarised): from 35 s (24 atoms, 216 k-points) to 3.4 min (48 atoms, 108 k-points) on 16 vCPUs (AMD EPYC), summing to 2.9 h.", "Our DFT code, PBEsol+U single point, 4 runs (24 atoms, spin-polarised): from 11 s to 15 s (both of those: 36 k-points) on 4 vCPUs (AMD EPYC), summing to 50 s.", "Our DFT code, PBEsol+U single point, 2 runs (24 atoms, spin-polarised): 17 s (144 k-points) and 19 s (192 k-points) on 16 vCPUs (AMD EPYC).", "Our DFT code, PBEsol+U search for the lowest filling of the orbitals, 2 runs (24 atoms, 12 k-points, spin-polarised, light settings): 7 s each on 4 vCPUs (AMD EPYC).", "Our DFT code, PBEsol+U relaxation (24 atoms, 72 k-points, spin-polarised, 6 steps): 21 s on 16 vCPUs (AMD EPYC).", "Our DFT code, PBEsol+U single point with band energies, 2 runs (24 atoms, 144 k-points, spin-polarised): 18 s (bands at 5 k-points) and 36 s (bands at 156 k-points) on 16 vCPUs (AMD EPYC).", "Our DFT code, PBEsol+U DFPT permittivity and Born charges with their ground state (24 atoms, 144 k-points, further k-points of its own for the field's response, spin-polarised): 3.1 min on 16 vCPUs (AMD EPYC).", "phonopy, phonon spectrum and thermal properties from given force constants (12 atoms): 5 s on 4 vCPUs (AMD EPYC).", "phonopy, phonon density of states from given force constants (12 atoms): 3 s on 4 vCPUs (AMD EPYC).", "phonopy, phonon dispersion from given force constants (12 atoms): 2 s on 4 vCPUs (AMD EPYC).", "Together these used 48 vCPU-hours."]}}